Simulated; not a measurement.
{"formula": "Au5AlSn4", "space_group": "P-1", "property": "electric field gradients and quadrupole couplings", "method": {"name": "r²SCAN", "program": "dft", "known_error": "These runs use's own PAW data, which differ from the ground state's."}, "notes": ["The gradients are for atoms at rest. Vzz is the tensor's principal value of largest size. A coupling is the size of eQVzz/h, for the isotope's tabulated quadrupole moment Q (Stone, IAEA, INDC(NDS)-0833, 2021). A site's number counts its element's sites in the structure's order.", "Spin–orbit coupling is left out, which can move the gradients at and beside Au and Sn. In our tests it moved some heavy elements' by next to nothing, and Bi's in Bi₂Se₃ by over half."], "caution": "Some of these results are doubtful; see the notes after them.", "values": {"sites": {"Au1": {"Vzz_1e21_V_per_m2": -12.8, "asymmetry": 0.31, "Vzz_axis": "at 24° to its shortest bond (to Sn)", "isotope": "197Au", "quadrupole_coupling_size_MHz": 170, "highest_NQR_line_MHz": 86.3}, "Au2": {"Vzz_1e21_V_per_m2": 11.4, "asymmetry": 0.73, "Vzz_axis": "at 25° to its shortest bond (to Al)", "isotope": "197Au", "quadrupole_coupling_size_MHz": 151, "highest_NQR_line_MHz": 81.9}, "Au3": {"Vzz_1e21_V_per_m2": -12.1, "asymmetry": 0.49, "Vzz_axis": "at 22° to its shortest bond (to Al)", "isotope": "197Au", "quadrupole_coupling_size_MHz": 160, "highest_NQR_line_MHz": 83.1}, "Al": {"Vzz_1e21_V_per_m2": -2.98, "asymmetry": 0.74, "isotope": "27Al", "quadrupole_coupling_size_MHz": 10.6, "highest_NQR_line_MHz": 2.92}, "Sn1": {"Vzz_1e21_V_per_m2": -7.2, "asymmetry": 0.54}, "Sn2": {"Vzz_1e21_V_per_m2": 6.32, "asymmetry": 0.98}}}, "structure": {"cell": {"a": 5.55, "b": 6.196, "c": 7.122, "alpha": 86.33, "beta": 113.71, "gamma": 105.35}, "sites": [["Au", "1a", 0, 0, 0], ["Au", "2i", 0.1767, 0.8557, 0.6093], ["Au", "2i", 0.393, 0.6566, 0.1958], ["Al", "1d", 0.5, 0, 0], ["Sn", "2i", 0.1308, 0.4259, 0.7979], ["Sn", "2i", 0.3488, 0.2313, 0.3715]], "relaxed_in": "r²SCAN", "starting_structure": "a calculated one from the Alexandria database"}, "ground_state": {"method": "r²SCAN", "program": "dft", "energy_above_hull_meV_per_atom": 76, "magnetic_order": "none"}, "notes_on_the_results": {"notes": ["By Löwdin's projections in the DFT code, Au1's d orbitals hold 9.64 electrons, and dxy + dx²−y² − (dxz + dyz)/2 − dz² is +0.05, with z along the axis of Vzz; Au2's d orbitals hold 9.64 electrons, and dxy + dx²−y² − (dxz + dyz)/2 − dz² is −0.02, with z along the axis of Vzz; Au3's d orbitals hold 9.60 electrons, and dxy + dx²−y² − (dxz + dyz)/2 − dz² is +0.04, with z along the axis of Vzz. These counts move charge from anions to cations, so they compare only between sites with like neighbours, and to about 0.03 electron. A positive imbalance makes Vzz more positive, but uneven p orbitals, which aren't counted, often outweigh it.", "The gradient at Au1, Au2 and Au3 is less sure than the known error says. Those of linear gold(I) were 11 to 38% too small, and those of square-planar gold(III) up to 1.9 mm/s off, most of all where the measured one is near zero.", "At Al, Sn1 and Sn2, a coarser mesh of k-points may change the gradient by up to a quarter, or by 0.04 × 10²¹ V/m² where it is small.", "Where the asymmetry is near 1, Vzz's sign and axis say little.", "The remaining notes are on the crystal's structure and ground state.", "The crystal's relaxation moved far from the starting structure."]}, "run_times": {"this_property": ["r²SCAN single point with electric field gradients (10 atoms, 2,100 k-points): 58 s on 16 vCPUs (AMD EPYC).", "r²SCAN single point with electric field gradients on a coarser k-mesh as a check (10 atoms, 972 k-points): 87 s on 16 vCPUs (Intel Xeon).", "r²SCAN single point (10 atoms, 480 k-points): 32 s on 16 vCPUs (AMD EPYC).", "Together these used 47 vCPU-minutes."]}}